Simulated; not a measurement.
{"fragment": "Ir(cyclo[CH2CHCHCHCHCH])(EtCp)", "formula": "IrC13H16", "abbreviations": {"EtCp": "ethylcyclopentadienyl, C7H9"}, "face": "Ir(211)", "about": "Part of a network of reactions for the thermal atomic layer deposition of Ir on itself. The slab was cut from the crystal at rev-vdW-DF2's lattice (a = 3.859 Å), and is 8.5 Å thick, with its lowest 50% of atoms held. It has (111) terraces three atoms wide, between (100) steps. In rev-vdW-DF2's tests of this slab with Cl, CO and an adatom, a finer k-mesh than the energies' moved an energy of adsorption by up to 0.008 eV (0.4%), a wider cell (where the site was the same) by 0.009 eV (0.5%), and more held layers by 0.02 eV (1.2%), where the percentages are of those energies' mean size.", "method": "Plane-wave PAW DFT. rev-vdW-DF2 made the structures and vibrations, from starts that learned potentials proposed, and r²SCAN+rVV10, optB88-vdW and RPBE are single points on those structures. optB88-vdW is close kin to rev-vdW-DF2, so their agreement shows little, and RPBE has no dispersion, so it binds large fragments too weakly. A star marks what is adsorbed. Each fragment is alone in its cell on a clean face, where a film that grows is crowded and rough. Energies are electronic, with no zero-point energy unless they say so. The slab is Ir120, with its lowest 60 atoms held, in a cell of 1.82 nm² by 25 Å, with a dipole correction. Its k-mesh is 2×2 shifted for structures and 2×2 shifted for energies, which are extrapolated from a Gaussian smearing of 0.2 eV. Each energy had a search for lower electronic states. rev-vdW-DF2's also tested for a magnet, and the other methods have spin only where it found one. Free molecules and solids were relaxed in rev-vdW-DF2 too, in cells and meshes of their own, and each method has one cutoff for them and the slab. Atoms count as bonded within 1.22 times the sum of their covalent radii plus 0.1 Å, and hollows of different stacking aren't told apart. Wavenumbers are with the slab held still, so by the reduced mass the stretch of a bond to one of its atoms is too low, by up to about half where that atom is much the lighter.", "search": "The learned potential PET-MAD relaxed 112 starts, which were made by docking it at random sites. It then tried 96 changes to the lowest. Another learned potential relaxed 144 more starts. DFT relaxed 4 of the proposed structures.", "known_errors": ["Against 9 binding energies of H, O and small molecules on Ru, Rh and Ir, derived from measurements, the mean absolute error was 0.33 eV (29% of the mean size) in rev-vdW-DF2, 0.49 (43%) in r²SCAN+rVV10, 0.33 (29%) in optB88-vdW and 0.29 (25%) in RPBE. In rev-vdW-DF2, all of them were too strong. RPBE's error is mostly that of NH₃ and two alkanes, which it binds too weakly or not at all. In rev-vdW-DF2, 7 differences between them of over 0.2 eV (0.61 on average) were 25% off, and 100% had the right sign. So rev-vdW-DF2 missed our pass mark (0.2 eV and 25%, with differences under 50% off and 85% right in sign). Trends between faces are barely tested. No measured case had a halogen, a precursor or a large ligand, or was on Mo or a compound.", "In all 26 whole reactions that were checked against tabulated enthalpies (of metal halides, carbonyls and RuO₄), all four methods put the way from the gaseous precursor to the film too far uphill, by a mean 1.6 to 1.9 eV a molecule (47% to 57% of the mean size). Their spread doesn't show this error, and how it's shared among the steps is unknown.", "A random 75 early fragments were searched again, about three times as hard and from another seed. In rev-vdW-DF2 that found a state over 0.1 eV lower (3% of a mean formation energy) in 6 of them, by at most 0.8 eV. The larger ones among them had had about 50 to 65 starts on PET-MAD, where later ones have 112."], "first_starts_that_became_something_else_on_PET-MAD": {"Ir(cyclo[C(CH2CH3)CHCCHCH])(cyclo[CH2CHCHCHCHCH])* + H*": 6, "Ir(cyclo[C(CH2CH3)CCHCHCH])(cyclo[CH2CHCHCHCHCH])* + H*": 4, "Ir(cyclo[CCHCH2CHCHCH])(EtCp)* + H*": 2, "IrH(cyclo[CCCH2CHCHCH])(EtCp)* + H*": 1, "others": 5}, "formation_energy_eV": {"reaction": "Ir(solid) + 13 CH4(g) → Ir(cyclo[CH2CHCHCHCHCH])(EtCp)* + 18 H2(g)", "rev-vdW-DF2": 8.69, "r²SCAN+rVV10": 9.63, "optB88-vdW": 8.85, "RPBE": 13.37, "range": "4.68 eV, 46% of their mean size (0.94 eV without RPBE)", "signs": "agree"}, "in_rev-vdW-DF2": {"bonded": "Ir to 5 Ir; C to 1 Ir (×8)", "bonds_to_the_slab_Å": {"Ir1–Ir(s)": [2.58, 2.59, 2.59, 2.79, 2.84], "C9–Ir(s)": [2.22], "C10–Ir(s)": [2.19], "C12–Ir(s)": [2.22], "C16–Ir(s)": [2.27], "C18–Ir(s)": [2.15], "C20–Ir(s)": [2.22], "C27–Ir(s)": [2.17], "C29–Ir(s)": [2.22]}, "own_bonds_Å": {"C2–C6": 1.52, "C6–C9": 1.52, "C9–C10": 1.5, "C10–C12": 1.44, "Ir1–C14": 2.12, "C12–C14": 1.48, "C9–C16": 1.44, "C14–C16": 1.48, "C18–C20": 1.45, "Ir1–C22": 2.28, "C20–C22": 1.51, "C22–C24": 1.54, "C24–C27": 1.51, "C18–C29": 1.46, "C27–C29": 1.43}, "bader_charge_e": -0.17, "bader_charges_e": {"Ir1": 0.19, "C2": 0.02, "C6": 0.06, "C9": -0.07, "C10": -0.09, "C12": -0.09, "C14": -0.11, "C16": -0.1, "C18": -0.09, "C20": -0.08, "C22": -0.11, "C24": 0.04, "C27": -0.08, "C29": -0.08}, "work_function_eV": {"clean": 5.53, "with_it": 4.38}, "d_band_centre_of_the_bonded_atoms_when_clean_eV": -2.06, "largest_move_of_a_slab_atom_Å": 0.19, "wavenumbers_cm-1": "61 91 100 107 110 124 138 150 159 164 176 229 236 248 303 307 361 372 381 407 444 477 526 535 569 573 617 638 751 752 762 782 796 804 819 828 836 845 877 892 918 922 935 943 956 969 976 1016 1026 1033 1056 1058 1102 1111 1158 1171 1182 1225 1240 1245 1260 1288 1303 1316 1328 1353 1354 1364 1376 1392 1414 1416 1433 1438 2850 2882 2894 2912 2914 2930 2976 3008 3016 3016 3039 3051 3068 3078 3100 3103", "poses_and_their_eV_above_it_on_the_structures_mesh": [["Ir to 5 Ir; C to 1 Ir (×8)", 0.0], ["Ir to 5 Ir; C to 1 Ir (×7)", 0.08], ["Ir to 4 Ir; C to 1 Ir (×7)", 0.29], ["Ir to 5 Ir; C to 1 Ir (×5); C to 2 Ir", 0.35]], "structure_Å": "Ir1 0.00 0.00 0.78; C2 -4.79 1.97 3.07; H3 -5.81 2.23 3.37; H4 -4.51 2.66 2.25; H5 -4.12 2.15 3.92; C6 -4.72 0.52 2.60; H7 -4.98 -0.15 3.45; H8 -5.48 0.33 1.83; C9 -3.37 0.05 2.09; C10 -3.10 -1.42 2.02; H11 -3.89 -2.15 2.20; C12 -1.71 -1.65 2.34; H13 -1.32 -2.59 2.74; C14 -1.05 -0.35 2.58; H15 -0.39 -0.26 3.45; C16 -2.11 0.68 2.39; H17 -2.02 1.68 2.82; C18 4.14 1.64 2.14; H19 4.70 2.45 2.62; C20 2.71 1.78 1.94; H21 2.28 2.74 2.22; C22 1.75 0.62 2.11; H23 1.06 0.97 2.89; C24 2.43 -0.69 2.55; H25 2.41 -0.72 3.66; H26 1.86 -1.58 2.22; C27 3.88 -0.84 2.15; H28 4.33 -1.77 2.51; C29 4.74 0.31 2.12; H30 5.79 0.22 2.38; Ir(s) -0.33 1.33 -1.40; Ir(s) 0.22 -1.42 -1.38; Ir(s) 2.07 0.35 -0.74; Ir(s) -2.59 0.86 0.18; Ir(s) -2.04 -1.87 0.15; Ir(s) 3.84 2.14 0.07; Ir(s) 4.47 -0.56 0.09"}, "notes_on_the_results": {"doubts": ["It has a ring that lies on the slab, and holds its Ir by only one carbon, so it's well on the way to splitting."]}, "run_times": ["a search for a fragment's poses with the learned potential PET-MAD (150 atoms): 2,927 s on 16 vCPUs (Intel Xeon).", "relaxations with a learned potential, and not DFT (150 atoms): 37 s on one shared H100.", "rev-vdW-DF2 relaxation of a slab, 5 runs (120 to 150 atoms): 117 to 1,560 s each on 16 vCPUs (AMD EPYC, Intel Xeon).", "rev-vdW-DF2 single point on a slab, with a search for lower electronic states, 4 runs (120 to 150 atoms): 74 to 692 s each on 16 vCPUs (AMD EPYC).", "r²SCAN+rVV10 single point on a slab, with a search for lower electronic states, 2 runs (120 to 150 atoms): 294 to 341 s each on 16 vCPUs (AMD EPYC, Intel Xeon).", "optB88-vdW single point on a slab, with a search for lower electronic states, 2 runs (120 to 150 atoms): 95 to 106 s each on 16 vCPUs (AMD EPYC).", "RPBE single point on a slab, with a search for lower electronic states, 2 runs (120 to 150 atoms): 81 to 277 s each on 16 vCPUs (AMD EPYC, Intel Xeon).", "rev-vdW-DF2 force constants of an adsorbate by finite differences in the DFT code, 5 runs (150 atoms): 1,486 to 3,504 s each on 16 vCPUs (AMD EPYC, Intel Xeon)."]}